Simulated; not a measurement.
{"formula": "Ag6AuGe", "space_group": "Amm2", "property": "plasma frequency and Fermi velocity", "method": {"name": "r²SCAN", "program": "The DFT code and BoltzTraP2 26.3.1", "known_error": "In our tests on 28 metals, its plasma frequencies missed the measured ones by 13% in the median and were mostly too high, most of all in the magnets Fe and FeSn, at 1.7 and 2.6 times the measured."}, "notes": ["BoltzTraP2 interpolated the bands from 1704 irreducible k-points. The sums over the Fermi surface are at 300 K, without spin–orbit coupling. The plasma frequency is Drude's, unscreened. All electrons are taken to have one mean free path λ, which isn't calculated. Correlations that make electrons heavier are left out."], "values": {"plasma_frequency_eV": 5.59, "rms_fermi_velocity_1e5_m_per_s": 8.83, "resistivity_times_mean_free_path_1e-16_ohm_m2": 14.7, "lowest_plasma_frequency_eV": 4.97, "highest_plasma_frequency_eV": 6.43, "resistivity_times_mean_free_path_along_best_axis_1e-16_ohm_m2": 12.1, "resistivity_times_mean_free_path_along_worst_axis_1e-16_ohm_m2": 16.8}, "structure": {"cell": {"a": 4.755, "b": 5.787, "c": 10.07}, "sites": [["Ag", "2a", 0, 0, 0], ["Ag", "2b", 0.5, 0, 0.1639], ["Ag", "4d", 0, 0.2481, 0.2516], ["Ag", "4e", 0.5, 0.2497, 0.9136], ["Au", "2a", 0, 0, 0.5034], ["Ge", "2b", 0.5, 0, 0.6636]], "relaxed_in": "r²SCAN", "starting_structure": "a calculated one from the Alexandria database"}, "ground_state": {"method": "r²SCAN", "program": "dft", "energy_above_hull_meV_per_atom": 74, "magnetic_order": "none"}, "notes_on_the_results": {"notes": ["The plasma frequency is 6.43 eV along a, 5.27 along b and 4.97 along c, with a root mean square of 5.59. On their own k-mesh, these sums have 0.27 states per eV and atom at the Fermi level.", "The resistivity times λ is 12.1 × 10⁻¹⁶ Ω m² along a, 16.2 along b and 16.8 along c, with a harmonic mean of 14.7."]}, "run_times": {"this_property": ["r²SCAN single point with band energies (8 atoms, 336 k-points, bands at 105 k-points): 26 s on 4 vCPUs (AMD EPYC).", "r²SCAN single point with band energies, 7 runs (8 atoms, 336 k-points): from 16 s (bands at 266 k-points) to 37 s (bands at 852 k-points) on 16 vCPUs (AMD EPYC), summing to 3.2 min.", "BoltzTraP2, band interpolation and Boltzmann transport, 4 runs (8 atoms, 4 bands): from 8 s (105 irreducible k-points) to 24 s (1,704 irreducible k-points) on 4 vCPUs (AMD EPYC), summing to 53 s.", "Together these used 56 vCPU-minutes."]}}